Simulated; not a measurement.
{"formula": "Rb2NiP2", "space_group": "Cmcm", "property": "band gap", "method": {"name": "HSE06, without phonons or spin–orbit coupling, but for the values that name the coupling", "program": "dft", "known_error": "In our tests on eight compounds of Cr, Fe, Co or Ni without moments, HSE06's gap was always wider than the measured one, by 0.5 to 2.3 eV, about as much as it lay above plain r²SCAN's."}, "notes": ["HSE06's band edges were sought on its k-mesh, at points where the ground state's bands lie at or near their edges, and where its own levels pointed to a narrower gap. So a place that symmetry doesn't fix is usually taken from those bands, and is only rough.", "Coordinates of k are in the reciprocal axes of the conventional cell."], "values": {"band_gap_eV": 1.86, "gap_type": "indirect", "valence_top_at": "Γ", "conduction_bottom_at": "near k = (0.58, 0.04, 0.3)", "least_direct_gap_eV": 1.99, "least_direct_gap_at": "near k = (0.53, 0.22, 0)", "band_gap_with_spin_orbit_eV": 1.86}, "structure": {"cell": {"a": 6.61, "b": 13.91, "c": 5.695}, "sites": [["Rb", "4c", 0, 0.2131, 0.25], ["Rb", "4c", 0, 0.5896, 0.25], ["Ni", "4a", 0, 0, 0], ["P", "8g", 0.1646, 0.9042, 0.25]], "relaxed_in": "r²SCAN+rVV10", "starting_structure": "a calculated one from the Materials Project"}, "ground_state": {"method": "r²SCAN+rVV10", "program": "dft", "energy_above_hull_meV_per_atom": 0, "band_gap_eV": 0.7, "magnetic_order": "none"}, "notes_on_the_results": {"notes": ["Spin–orbit coupling doesn't change the gap in r²SCAN on this structure, and so is taken not to change HSE06's."]}, "run_times": {"this_property": ["HSE06 single point with band energies (10 atoms, 75 k-points, bands at 7 k-points): 21 s on 16 vCPUs (AMD EPYC).", "r²SCAN single point, 2 runs (10 atoms): 7 s (36 k-points) and 13 s (160 k-points) on 4 vCPUs (AMD EPYC).", "r²SCAN single point with band energies (10 atoms, 96 k-points, bands at 96 k-points): 8 s on 16 vCPUs (AMD EPYC).", "r²SCAN single point with band energies, 2 runs (10 atoms, 96 k-points): 11 s (bands at 25 k-points) and 14 s (bands at 35 k-points) on 4 vCPUs (AMD EPYC).", "r²SCAN+SOC single point with band energies (10 atoms, 75 k-points, with a search for the band edges over many further k-points): 8 s on 16 vCPUs (AMD EPYC).", "Together these used 13 vCPU-minutes.", "Of these, the runs added for a study of the band edges with spin–orbit coupling (methods run: r²SCAN, r²SCAN+SOC) used 7.3 vCPU-minutes.", "A calculation may also rest on runs that weren't added for it."]}}